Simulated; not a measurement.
{"formula": "YbTaO4", "space_group": "P2/c", "property": "effective masses", "method": {"name": "r²SCAN without spin–orbit coupling or phonons, as the bare bands' conductivity masses, averaged over each edge's carriers at 300 K", "program": "The DFT code and BoltzTraP2 26.3.1"}, "notes": ["A carrier's mass is the harmonic mean over directions.", "The distance to the next band is the least at one k-point, among the states within 0.1 eV of the edge.", "A density-of-states mass is that of one band with both spins which would hold as many carriers.", "Spin–orbit coupling on its heavy atoms can change the masses markedly.", "The moments are held in their order, which a real crystal may have lost at 300 K. Another order, even of nearly the same energy, can halve or double a heavy mass.", "Values are capped at 50 mₑ. A heavier mass is only rough, and the interpolation's noise can make it far too light.", "Coordinates of k are in the reciprocal axes of the conventional cell.", "The remaining notes are on the crystal's structure and ground state.", "r²SCAN binds trivalent Yb too weakly, by about 0.6 eV for each Yb atom beyond its usual error, and divalent YbCl₂ by 0.4, in our tests against measurement. It also puts Yb's filled 4f levels too high, which narrows the gap of a compound of divalent Yb or closes it.", "Beside the open 4f shell of trivalent Ce, Eu or Yb, the gap in r²SCAN usually opens at the 4f levels, and was 4 to 8 times too narrow in our tests on five oxides.", "With spin–orbit coupling a gap in r²SCAN is usually too narrow, so it needn't be nearer the real one than the gap without.", "r²SCAN can choose the wrong magnetic order, or give one to a crystal that really has none."], "caution": "Some of these results are doubtful; see the notes after them.", "values": {"electron_mass_mₑ": 39, "electron_masses_by_direction_mₑ": {"at 8° from a": 24, "at 8° from the normal to the ab plane": 44, "along b": "over 50"}, "electron_density_of_states_mass_mₑ": 21, "effective_density_of_conduction_states_at_300_K_per_cm3": 2.5e+21, "conduction_bottom_at": "near k = (0.03, 0.5, 0.27)", "distance_to_the_next_conduction_band_of_its_spin_eV": 0.0, "distance_to_the_conduction_bottom_of_the_other_spin_eV": 3.37, "hole_mass_mₑ": 6.7, "hole_masses_by_direction_mₑ": {"at 10° from the normal to the bc plane": 4.0, "along b": 9.1, "at 10° from c": 11}, "hole_density_of_states_mass_mₑ": 4.6, "effective_density_of_valence_states_at_300_K_per_cm3": 2.5e+20, "valence_top_at": "Γ", "distance_to_the_next_valence_band_of_its_spin_eV": 0.0, "distance_to_the_valence_top_of_the_other_spin_eV": 0.26}, "structure": {"cell": {"a": 5.073, "b": 5.389, "c": 5.248, "beta": 96.17}, "sites": [["Yb", "2e", 0, 0.2346, 0.25], ["Ta", "2f", 0.5, 0.6994, 0.25], ["O", "4g", 0.2502, 0.0778, 0.5942], ["O", "4g", 0.2656, 0.4379, 0.9923]], "relaxed_in": "r²SCAN", "starting_structure": "a calculated one from the Materials Project"}, "ground_state": {"method": "r²SCAN", "program": "dft", "energy_above_hull_meV_per_atom": 0, "magnetic_order": "ferromagnetic", "kind_of_order_is_decided_in_this_method": false}, "notes_on_the_results": {"notes": ["Electrons, whose edge lies at a point near k = (0.03, 0.5, 0.27): 24.2 mₑ at 8° from a, 44.1 at 8° from the normal to the ab plane and 81 along b, with a harmonic mean of 39.3. Their density-of-states mass, that of one band with both spins which would hold as many carriers as all their valleys do, is 21.4 mₑ. At the edge's own wavevector, the next band of its spin lies 0.07 eV higher. Among the states within 0.1 eV of the edge, that vertical distance falls to zero. The other spin's edge lies about 3.37 eV higher.", "HSE06 puts the conduction bottom at Γ, so the electrons' masses may differ from these.", "The gap of these bands, 0.94 eV, is well under HSE06's, 4.61, so their edges may be other states than the real ones, or have other shapes.", "The remaining notes are on the crystal's structure and ground state.", "The magnetic order is undecided, since the lowest states are too close to rank with confidence.", "The gap depends on the order: in r²SCAN and on the same k-points, another state, with opposed spins and no net moment, has a gap that is 0.11 eV wider."], "on_the_method": {"known_error": "We have no test on magnets or on bands as narrow as its electrons' and holes', whose masses depend strongly on the functional, and whose real carriers often hop as small polarons."}}, "run_times": {"this_property": ["r²SCAN single point with band energies, 6 runs (12 atoms, 288 k-points, spin-polarised): from 51 s (bands at 1 k-point) to 80 s (bands at 320 k-points) on 16 vCPUs (AMD EPYC), summing to 6.8 min.", "BoltzTraP2, band interpolation and Boltzmann transport (12 atoms, 12 bands, 464 irreducible k-points): 11 s on 4 vCPUs (Intel Xeon).", "Together these used 1.8 vCPU-hours."]}}